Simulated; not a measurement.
{"formula": "Fe2VAl", "space_group": "P4/mmm", "property": "band gap", "method": {"name": "HSE06, without phonons or spin–orbit coupling", "program": "dft", "known_error": "In our tests HSE06 closed several narrow gaps, of up to 0.3 eV, and an optical one of 0.75 eV. A zero can also be false where the real crystal has a lower symmetry."}, "notes": ["The remaining notes are on the crystal's structure and ground state.", "r²SCAN puts the magnetic metals Cr, Fe and Co too low in energy beside many of their compounds, so one that has been made can seem unstable, most of all where that element is among its competing phases."], "caution": "Some of these results are doubtful; see the notes after them.", "values": {"band_gap_eV": 0.0, "sizes_of_the_largest_moments_within_atomic_spheres_μB": {"Fe": 1.26}}, "structure": {"cell": {"a": 2.838, "c": 5.663}, "sites": [["Fe", "2g", 0, 0, 0.2389], ["V", "1c", 0.5, 0.5, 0], ["Al", "1d", 0.5, 0.5, 0.5]], "relaxed_in": "r²SCAN", "starting_structure": "a calculated one from the Open Quantum Materials Database"}, "ground_state": {"method": "r²SCAN", "program": "dft", "energy_above_hull_meV_per_atom": 64, "band_gap_eV": 0.0, "magnetic_order": "antiferromagnetic", "kind_of_order_is_decided_in_this_method": false}, "notes_on_the_results": {"notes": ["The moments change markedly in HSE06: one on Fe is 1.26 μB, against 0.38 μB in r²SCAN.", "In a metal a hybrid usually overstates the moments of d electrons, so the larger moment needn't be the right one.", "The remaining notes are on the crystal's structure and ground state.", "The crystal lies 64 meV per atom above another structure of this formula, one from the Materials Project in space group Fm-3m.", "The magnetic order is undecided, since the lowest states are too close to rank with confidence. DFT often gives a metal weak moments that the real one lacks, so this one's may not be real."]}, "run_times": {"this_property": ["HSE06 single point with band energies (8 atoms, 147 k-points, bands at 10 k-points, spin-polarised): 39 s on 16 vCPUs (AMD EPYC).", "HSE06 single point (8 atoms, 147 k-points, spin-polarised): 14 s on 16 vCPUs (AMD EPYC).", "Together these used 14 vCPU-minutes."]}}